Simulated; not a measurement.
{"material": "amorphous SiO₂/largely crystalline HfO₂ with an oxide layer of 50% Gd and 50% P", "family": "dipole layers between amorphous silica and largely crystalline hafnia", "design": {"dopant": "P", "codopant": "Gd", "share": 50}, "added_cations_1e14_per_cm2": {"Gd": 3.63, "P": 3.63}, "method": "Learned potentials made this structure. NEP89 quenched the two films, and PET-MAD relaxed them, and then, with every mass set to 25 u, melted the middle of the stack at 5000 K, held it at 3200 K for 4.5 ps, cooled it to 1400 K in 9 ps and then to 100 K, and relaxed it. r²SCAN in VASP at 420 eV (PAW, Γ point, dipole correction) then relaxed it for up to 12 steps, towards 0.12 eV/Å. Atoms tagged 0 stayed where the potentials put them, and those tagged 2 moved as one body. A threshold shift is the vacuum step of a blank, which is the same stack with a layer of HfO₂, less this stack's. The learned potential is poor for open 4f shells, so it melted Y in place of Gd, and only the DFT relaxation tells the two apart. There Gd is trivalent, with its 4f electrons held in the core, so their levels are left out of the gap. In trials with P alone, no chain of bonds joined the silica to the hafnia in 3 of 16 cells. The shift of such a cell is that of two separate faces with the oxide between them, and not of a bonded gate stack. Our DFT code has no PAW file of Eu, Gd or Yb with 4f in the core, so VASP calculated these cells. The undoped ones are our DFT code's.", "check_against_measurements": "This method missed its check: for six elements, differences between mean shifts were 0.32 V off, where 0.25 was allowed and predicting no change gives 0.44. That supports a large change's direction, and not its size. The other quantities are unchecked. Measured with Gd alone, in other stacks: about −0.35 V from a cap of unknown dose, though +0.11 V without the gate's silicon overlayer (Caraveo-Frescas et al., Applied Physics Letters, 2012). No measured shift was compared for P.", "limits": "There is no silicon channel, gate metal or fixed charge, and the layer was put at the interface by hand. The potentials have no explicit long-range electrostatics. PET-MAD's energies favour large dipoles more than r²SCAN's do, so it probably exaggerates differences between layers. The slab's free faces can set its gap. The melt's height is fixed by an assumed volume for each oxide, which the added thickness mostly repeats.", "note": "This is one small glass. Its step scatters from glass to glass by 0.6 to 1.2 V, depending on the layer, so only the mean of many is a prediction. A state's shares are of its weight inside VASP's PAW spheres, and another division would give other shares.", "zero_of_the_shifts": "The blank only adds HfO₂ to HfO₂, which should shift nothing, yet its vacuum step lies 0.26 ± 0.05 V from that of the stack with no layer, for an unknown cause. So the zero of these shifts is unsure by about that much, and those from the blank were mostly more negative than the measured ones.", "threshold_shift_of_all_cells_V": {"mean": -0.364, "standard_error": 0.089, "cells": 127, "mean_from_the_stack_with_no_layer": -0.092}, "r2SCAN": {"vacuum_step_hafnia_less_silica_eV": -1.275, "slab_gap_eV": 4.283, "highest_filled_state_shares": {"Si": 0.0, "O": 0.93, "Hf": 0.06, "P": 0.0, "Gd": 0.0}, "lowest_empty_state_shares": {"Si": 0.0, "O": 0.16, "Hf": 0.82, "P": 0.01, "Gd": 0.02}, "threshold_shift_V": -0.341, "largest_force_left_eV_per_angstrom": 0.169, "dopants": {"Gd": {"effective_coordination_number": 5.07, "oxygen_bond_angstrom": 2.292, "share_of_its_oxygens_on_Si": 0.22, "share_of_its_oxygens_on_Hf": 0.56}, "P": {"effective_coordination_number": 3.93, "oxygen_bond_angstrom": 1.536, "share_of_its_oxygens_on_Si": 0.25, "share_of_its_oxygens_on_Hf": 0.5}}, "Si_O_Si_bridges": 44, "oxygens_on_one_Si": 8, "O_O_bonds": 0}, "structure_from_the_learned_potentials": {"cell_angstrom": [10.5, 10.5, 30.0], "elements": "Si O Si O O O O O O Si O O O O Si Si O Si O Si O O O O Si O Si Si O O Si O O Si Si Si O O O Si O Si O O O Si Si Si Si O O O O O O O O O O O Si Si O O Si O O Si O O O O Hf O O O O O O O O O O O Hf Hf Hf O Hf O O O O O Hf Hf O O Hf O Hf O O O Hf O O O O Hf Hf O O Hf O O O O Hf Hf O O Hf Hf O O Hf O O Hf O O O Hf Hf O O O Hf O Hf O Hf O O O O P O O O O O O O P O P Gd P O O Gd O Gd Gd O O", "tags": "111010101100101011100001100001100000100110101101111001101110001000011100111121222112111212221112212122221211222122212111211211122111122112212222111111111111111111111111", "positions_angstrom": [[6.932, 8.862, 11.087], [9.656, 1.288, 10.255], [2.735, 10.405, 11.17], [9.895, 1.526, 6.36], [6.771, 1.63, 11.556], [2.95, 8.216, 5.638], [1.665, 1.144, 10.825], [3.954, 6.67, 9.062], [9.158, 2.254, 12.506], [0.893, 8.659, 12.964], [7.539, 0.433, 5.591], [5.524, 9.154, 5.563], [4.391, 4.961, 16.857], [8.316, 4.594, 8.003], [8.442, 9.558, 13.478], [4.426, 3.384, 8.885], [4.589, 2.632, 12.917], [7.263, 4.372, 9.206], [0.344, 1.522, 14.382], [0.412, 2.685, 6.903], [1.203, 8.597, 7.549], [1.874, 0.763, 8.527], [1.94, 2.366, 6.486], [7.132, 5.533, 10.304], [8.124, 6.018, 11.511], [10.326, 4.081, 6.338], [7.068, 9.426, 6.033], [8.041, 10.284, 8.632], [0.317, 2.795, 8.532], [5.537, 8.455, 10.345], [4.408, 3.237, 14.376], [9.375, 7.399, 7.583], [2.1, 6.208, 7.132], [9.219, 7.242, 5.966], [4.06, 9.236, 6.292], [2.875, 1.327, 7.337], [3.63, 2.394, 15.51], [3.12, 4.274, 8.557], [8.546, 5.795, 5.64], [8.359, 2.01, 11.063], [7.084, 9.565, 12.571], [1.636, 7.568, 6.359], [7.899, 7.618, 11.342], [5.764, 4.244, 8.532], [7.978, 3.215, 10.097], [5.131, 1.891, 11.574], [8.265, 1.59, 6.468], [4.218, 8.297, 9.357], [0.432, 6.732, 10.684], [4.663, 2.903, 10.405], [7.612, 10.004, 10.135], [0.289, 7.352, 5.433], [3.415, 0.221, 6.293], [9.681, 5.768, 11.044], [3.046, 9.163, 10.119], [9.588, 9.929, 8.297], [7.819, 5.445, 12.98], [4.229, 0.535, 11.459], [9.856, 9.29, 12.747], [7.849, 1.303, 8.047], [10.303, 8.498, 8.346], [2.657, 5.803, 8.606], [1.494, 5.952, 9.738], [7.112, 9.356, 7.665], [8.732, 4.411, 6.459], [4.313, 8.902, 7.843], [8.168, 8.371, 5.431], [0.69, 1.49, 9.53], [2.015, 9.729, 12.449], [10.452, 8.059, 9.871], [4.19, 2.051, 7.983], [7.878, 3.098, 5.967], [5.34, 7.129, 17.128], [4.268, 0.722, 20.899], [0.724, 6.188, 20.949], [7.243, 3.865, 17.278], [0.787, 4.287, 24.568], [1.916, 3.912, 20.208], [4.288, 4.287, 24.568], [0.788, 9.536, 24.568], [9.54, 1.878, 22.559], [4.291, 8.365, 20.405], [4.6, 2.765, 19.345], [7.788, 9.535, 24.567], [7.868, 9.66, 19.059], [2.574, 6.992, 20.399], [5.959, 7.115, 20.382], [4.289, 9.535, 24.568], [4.408, 9.921, 19.176], [6.039, 9.853, 22.748], [6.037, 1.88, 22.559], [9.539, 9.852, 22.747], [7.642, 8.354, 20.547], [2.088, 6.304, 18.562], [1.049, 4.501, 18.58], [2.538, 8.385, 24.139], [4.285, 7.095, 24.506], [0.916, 9.887, 17.114], [9.539, 3.136, 24.141], [8.522, 0.544, 14.197], [4.289, 5.72, 23.038], [7.79, 4.286, 24.569], [7.791, 7.094, 24.509], [4.29, 1.846, 24.515], [9.468, 7.091, 20.41], [2.538, 4.604, 22.75], [1.774, 2.714, 17.936], [9.742, 8.698, 19.266], [9.539, 4.6, 22.746], [6.039, 3.135, 24.142], [9.539, 8.384, 24.139], [7.532, 3.157, 20.231], [0.788, 7.094, 24.512], [4.29, 0.473, 23.042], [2.533, 7.131, 22.554], [4.323, 5.912, 20.928], [0.789, 1.845, 24.514], [9.542, 5.918, 18.758], [7.95, 4.682, 18.943], [0.73, 10.108, 19.081], [2.54, 1.883, 22.56], [3.683, 8.736, 17.471], [9.375, 1.983, 20.378], [2.538, 3.137, 24.143], [0.787, 1.101, 20.658], [1.72, 8.736, 20.05], [2.688, 2.12, 20.058], [6.04, 4.603, 22.75], [6.039, 7.128, 22.556], [6.042, 1.862, 20.502], [7.796, 5.839, 20.835], [7.82, 0.67, 20.949], [9.788, 3.499, 19.139], [7.79, 0.47, 23.041], [0.788, 5.722, 23.038], [8.875, 2.939, 14.878], [5.975, 8.465, 18.56], [7.789, 1.844, 24.51], [0.79, 0.473, 23.042], [9.334, 0.666, 18.877], [7.791, 5.72, 23.039], [9.542, 7.128, 22.556], [6.038, 8.385, 24.138], [2.54, 9.856, 22.751], [6.211, 5.98, 18.68], [1.829, 5.073, 16.26], [3.524, 6.864, 15.77], [8.362, 7.881, 16.089], [3.139, 10.059, 15.374], [7.178, 6.799, 16.154], [4.789, 0.419, 17.059], [1.055, 7.314, 12.048], [5.874, 3.478, 15.003], [1.082, 8.281, 14.483], [3.607, 4.717, 14.432], [4.276, 9.69, 16.285], [9.657, 7.13, 16.221], [3.259, 5.346, 15.839], [7.638, 4.674, 15.017], [9.408, 1.831, 14.008], [2.689, 0.474, 18.83], [8.126, 8.991, 17.091], [1.783, 1.241, 16.148], [6.213, 0.476, 19.075], [1.409, 7.814, 16.461], [5.261, 2.818, 17.174], [8.208, 8.466, 14.658], [5.404, 8.8, 15.771]]}, "structure_after_r2SCAN": {"cell_angstrom": [10.5, 10.5, 30.0], "elements": "Si O Si O O O O O O Si O O O O Si Si O Si O Si O O O O Si O Si Si O O Si O O Si Si Si O O O Si O Si O O O Si Si Si Si O O O O O O O O O O O Si Si O O Si O O Si O O O O Hf O O O O O O O O O O O Hf Hf Hf O Hf O O O O O Hf Hf O O Hf O Hf O O O Hf O O O O Hf Hf O O Hf O O O O Hf Hf O O Hf Hf O O Hf O O Hf O O O Hf Hf O O O Hf O Hf O Hf O O O O P O O O O O O O P O P Gd P O O Gd O Gd Gd O O", "tags": "111010101100101011100001100001100000100110101101111001101110001000011100111121222112111212221112212122221211222122212111211211122111122112212222111111111111111111111111", "positions_angstrom": [[6.916, 8.886, 11.066], [9.645, 1.297, 10.23], [2.738, 10.403, 11.152], [9.895, 1.526, 6.36], [6.776, 1.63, 11.518], [2.95, 8.216, 5.638], [1.661, 1.141, 10.819], [3.954, 6.67, 9.062], [9.15, 2.299, 12.464], [0.879, 8.675, 12.924], [7.539, 0.433, 5.591], [5.524, 9.154, 5.563], [4.449, 5.023, 16.759], [8.316, 4.594, 8.003], [8.456, 9.601, 13.399], [4.426, 3.384, 8.885], [4.616, 2.627, 12.889], [7.256, 4.395, 9.193], [0.4, 1.55, 14.236], [0.412, 2.685, 6.903], [1.203, 8.597, 7.549], [1.874, 0.763, 8.527], [1.94, 2.366, 6.486], [7.116, 5.6, 10.238], [8.13, 6.064, 11.427], [10.326, 4.081, 6.338], [7.068, 9.426, 6.033], [8.041, 10.284, 8.632], [0.317, 2.795, 8.532], [5.527, 8.463, 10.335], [4.482, 3.32, 14.306], [9.375, 7.399, 7.583], [2.1, 6.208, 7.132], [9.219, 7.242, 5.966], [4.06, 9.236, 6.292], [2.875, 1.327, 7.337], [3.768, 2.465, 15.477], [3.12, 4.274, 8.557], [8.546, 5.795, 5.64], [8.356, 2.032, 11.031], [7.068, 9.598, 12.54], [1.636, 7.568, 6.359], [7.916, 7.665, 11.289], [5.764, 4.244, 8.532], [7.967, 3.265, 10.11], [5.142, 1.884, 11.547], [8.265, 1.59, 6.468], [4.212, 8.294, 9.35], [0.442, 6.737, 10.67], [4.655, 2.908, 10.4], [7.597, 10.031, 10.126], [0.289, 7.352, 5.433], [3.415, 0.221, 6.293], [9.676, 5.776, 10.968], [3.037, 9.158, 10.104], [9.588, 9.929, 8.297], [7.837, 5.488, 12.887], [4.233, 0.534, 11.429], [9.859, 9.328, 12.653], [7.849, 1.303, 8.047], [10.303, 8.498, 8.346], [2.657, 5.803, 8.606], [1.507, 5.95, 9.743], [7.112, 9.356, 7.665], [8.732, 4.411, 6.459], [4.313, 8.902, 7.843], [8.168, 8.371, 5.431], [0.69, 1.492, 9.527], [2.026, 9.713, 12.422], [10.481, 8.076, 9.868], [4.19, 2.051, 7.983], [7.878, 3.098, 5.967], [5.319, 7.203, 16.992], [4.335, 0.861, 20.686], [0.77, 6.36, 20.746], [7.38, 3.99, 17.152], [0.831, 4.486, 24.359], [2.115, 4.145, 19.998], [4.333, 4.487, 24.359], [0.832, 9.736, 24.36], [9.584, 2.077, 22.35], [4.344, 8.511, 20.173], [4.659, 2.89, 19.154], [7.832, 9.735, 24.359], [7.936, 9.821, 18.866], [2.627, 7.15, 20.208], [6.002, 7.282, 20.189], [4.334, 9.735, 24.359], [4.469, 10.065, 18.944], [6.083, 10.052, 22.54], [6.081, 2.079, 22.35], [9.584, 10.052, 22.539], [7.676, 8.513, 20.325], [2.108, 6.473, 18.373], [1.112, 4.642, 18.435], [2.582, 8.585, 23.93], [4.329, 7.295, 24.297], [0.933, 10.024, 16.98], [9.584, 3.336, 23.932], [8.566, 0.576, 14.138], [4.333, 5.92, 22.829], [7.835, 4.486, 24.36], [7.835, 7.294, 24.3], [4.334, 2.045, 24.306], [9.508, 7.269, 20.231], [2.582, 4.804, 22.541], [1.744, 2.774, 17.918], [9.814, 8.927, 19.187], [9.584, 4.8, 22.537], [6.083, 3.335, 23.933], [9.584, 8.584, 23.931], [7.572, 3.289, 20.02], [0.833, 7.294, 24.304], [4.334, 0.673, 22.834], [2.577, 7.331, 22.346], [4.372, 6.093, 20.737], [0.834, 2.045, 24.305], [9.546, 6.132, 18.586], [8.002, 4.86, 18.811], [0.803, 10.298, 18.929], [2.585, 2.083, 22.352], [3.706, 8.816, 17.285], [9.412, 2.14, 20.183], [2.583, 3.337, 23.934], [0.838, 1.272, 20.476], [1.82, 8.89, 19.788], [2.742, 2.303, 19.814], [6.084, 4.803, 22.542], [6.084, 7.328, 22.348], [6.091, 1.992, 20.309], [7.845, 6.013, 20.662], [7.858, 0.826, 20.754], [9.861, 3.725, 19.067], [7.834, 0.67, 22.832], [0.832, 5.922, 22.83], [8.961, 2.956, 14.835], [6.016, 8.587, 18.344], [7.833, 2.044, 24.302], [0.834, 0.672, 22.833], [9.377, 0.849, 18.678], [7.835, 5.919, 22.83], [9.586, 7.328, 22.348], [6.083, 8.585, 23.93], [2.584, 10.056, 22.542], [6.243, 6.098, 18.535], [1.88, 4.951, 16.237], [3.436, 6.871, 15.698], [8.372, 7.896, 15.966], [3.173, 10.157, 15.199], [7.143, 6.897, 16.055], [4.908, 0.407, 16.843], [1.041, 7.299, 12.052], [5.959, 3.635, 14.869], [1.026, 8.333, 14.453], [3.599, 4.746, 14.36], [4.304, 9.722, 16.072], [9.613, 7.058, 16.051], [3.272, 5.347, 15.782], [7.794, 4.781, 14.938], [9.455, 1.857, 13.938], [2.778, 0.62, 18.588], [8.251, 9.017, 16.974], [1.84, 1.352, 16.023], [6.283, 0.648, 18.835], [1.373, 7.902, 16.457], [5.46, 2.823, 17.042], [8.222, 8.497, 14.557], [5.365, 8.776, 15.529]]}, "run_times": ["melt and quench of 2 cells with the learned potential PET-MAD, 64 runs (168 atoms): 2,026 to 5,715 s each on 4 vCPUs (AMD EPYC, Intel Xeon).", "r²SCAN relaxation in VASP, 127 runs (168 atoms): 1,042 to 12,945 s each on 16 vCPUs (AMD EPYC, Intel Xeon).", "HSE06 single point in VASP, 4 runs (168 atoms): 2,112 to 3,821 s each on 16 vCPUs (AMD EPYC)."]}